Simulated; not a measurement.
{"series": "On fluorinated monoclinic ZrO₂(-111), with 18.0 F per nm², a reagent hands one H to one Zr atom, and leaves with one of the surface's halogen atoms", "what_changes": "the reagent", "about": "These values are gathered from the members' own records, and the series may have further members that aren't given here. A pair of members is compared in the methods that have both. The methods disagree on it if two put it in opposite orders, each by more than any stated margin, and it's otherwise too close to tell if one is within that margin. Signs are counted likewise. A percentage is null where the mean size is within the margin. Agreement between methods doesn't show that they're right.", "quantities": [{"quantity": "the barrier from the lowest earlier minimum on the surface to the saddle, in eV", "methods_and_checks": ["A model of a step in thermal atomic layer etching. Materials and reagents are varied systematically, so this pair needn't be a known or workable etch. A star marks what is bound to the surface. Each gas is the one written molecule, though some would condense or form dimers, as those of Al and Ga do strongly. Plane-wave PAW DFT on slabs in the DFT code, with no zero-point terms. A learned potential proposed the structures, r²SCAN+rVV10 converged them, and any other method is a single point on those. This sort missed our check against the temperatures at which chlorosilanes begin to exchange Cl for F on fluoride powders, which tests only an order. Over 14 cases, the path's highest point over the free reagent in r²SCAN+rVV10 put 16 of 22 like pairs (73%) in the measured order, where the mark was 75% and chance gives 50%. No other reagent or sort of surface was tested. Si(CH₃)₄, which doesn't react, lay above SiCl₄ on 5 of the 5 fluorides that have both values, where the mark was 5 of 6. No single step's measured barrier was found. RPBE has no dispersion term, so can put a state that dispersion binds, as it does a large adsorbed molecule, far too high. The methods' agreement is therefore also counted without it. A search with twice the effort and another seed led DFT to a highest saddle or a product over 0.1 eV lower in 8 of 28 repeated cases (by up to 1.19 eV), and to another sort of outcome in 3. On bare oxides alone, it found a lower one in 4 of 7. "], "members": [{"member": "AlH(CH₃)₂", "note": "F* + AlH(CH₃)₂ → H* + AlF(CH₃)₂. Al goes to a terminal F that isn't bonded to that Zr atom. The Al–F bond is already made at the path's start, and its forming may have a barrier. The path starts after a move of one of the surface's F, whose barrier is unknown. In r²SCAN+rVV10 this path's own products lie 1.6 eV above the saddle. No path was converged up to one of its minima, so a higher saddle may lie there. In r²SCAN+rVV10 another proposed path, which the kept run didn't follow, has a saddle 0.3 eV lower. It's on the prepared surface, which can rebuild to a lower form. Its own record lists a doubt. Its saddle is very loose, or another motion's.", "r²SCAN+rVV10": 0.82, "HSE06-D3(BJ)": 0.73, "rev-vdW-DF2": 0.67, "RPBE": 0.45, "ωB97M-V": 0.81}, {"member": "SiHCl(CH₃)₂", "note": "F* + SiHCl(CH₃)₂ → H* + SiFCl(CH₃)₂. Si goes to a terminal F of the same Zr atom. In r²SCAN+rVV10 this path's own products lie 0.3 eV above the saddle. It's on the prepared surface, which can rebuild to a lower form. Its own record lists a doubt.", "r²SCAN+rVV10": 1.07, "HSE06-D3(BJ)": 1.11, "rev-vdW-DF2": 1.06, "RPBE": 1.05, "ωB97M-V": 1.14}], "agreement": {"margin": 0.03, "all methods but RPBE": {"on_each_member's_sign": {"agree": 2, "disagree": 0}, "on_each_pair's_order": {"agree": 1, "disagree": 0}}, "all methods": {"on_each_member's_sign": {"agree": 2, "disagree": 0}, "on_each_pair's_order": {"agree": 1, "disagree": 0}}, "HSE06-D3(BJ) against r²SCAN+rVV10": {"on_each_member's_sign": {"agree": 2, "disagree": 0}, "on_each_pair's_order": {"agree": 1, "disagree": 0}, "mean_difference": -0.025, "mean_absolute_difference_as_percent_of_the_mean_size": 6.9, "mean_absolute_difference_in_changes_between_members_as_percent_of_their_mean_size": 52.0}, "rev-vdW-DF2 against r²SCAN+rVV10": {"on_each_member's_sign": {"agree": 2, "disagree": 0}, "on_each_pair's_order": {"agree": 1, "disagree": 0}, "mean_difference": -0.08, "mean_absolute_difference_as_percent_of_the_mean_size": 8.5, "mean_absolute_difference_in_changes_between_members_as_percent_of_their_mean_size": 56.0}, "ωB97M-V against r²SCAN+rVV10": {"on_each_member's_sign": {"agree": 2, "disagree": 0}, "on_each_pair's_order": {"agree": 1, "disagree": 0}, "mean_difference": 0.03, "mean_absolute_difference_as_percent_of_the_mean_size": 4.2, "mean_absolute_difference_in_changes_between_members_as_percent_of_their_mean_size": 32.0}, "RPBE against r²SCAN+rVV10": {"on_each_member's_sign": {"agree": 2, "disagree": 0}, "on_each_pair's_order": {"agree": 1, "disagree": 0}, "mean_difference": -0.195, "mean_absolute_difference_as_percent_of_the_mean_size": 20.6, "mean_absolute_difference_in_changes_between_members_as_percent_of_their_mean_size": 140.0}}}, {"quantity": "the saddle's energy from the gas, in eV", "methods_and_checks": ["A model of a step in thermal atomic layer etching. Materials and reagents are varied systematically, so this pair needn't be a known or workable etch. A star marks what is bound to the surface. Each gas is the one written molecule, though some would condense or form dimers, as those of Al and Ga do strongly. Plane-wave PAW DFT on slabs in the DFT code, with no zero-point terms. A learned potential proposed the structures, r²SCAN+rVV10 converged them, and any other method is a single point on those. This sort missed our check against the temperatures at which chlorosilanes begin to exchange Cl for F on fluoride powders, which tests only an order. Over 14 cases, the path's highest point over the free reagent in r²SCAN+rVV10 put 16 of 22 like pairs (73%) in the measured order, where the mark was 75% and chance gives 50%. No other reagent or sort of surface was tested. Si(CH₃)₄, which doesn't react, lay above SiCl₄ on 5 of the 5 fluorides that have both values, where the mark was 5 of 6. No single step's measured barrier was found. RPBE has no dispersion term, so can put a state that dispersion binds, as it does a large adsorbed molecule, far too high. The methods' agreement is therefore also counted without it. A search with twice the effort and another seed led DFT to a highest saddle or a product over 0.1 eV lower in 8 of 28 repeated cases (by up to 1.19 eV), and to another sort of outcome in 3. On bare oxides alone, it found a lower one in 4 of 7. "], "members": [{"member": "AlH(CH₃)₂", "note": "F* + AlH(CH₃)₂ → H* + AlF(CH₃)₂. Al goes to a terminal F that isn't bonded to that Zr atom. The Al–F bond is already made at the path's start, and its forming may have a barrier. The path starts after a move of one of the surface's F, whose barrier is unknown. In r²SCAN+rVV10 this path's own products lie 1.6 eV above the saddle. No path was converged up to one of its minima, so a higher saddle may lie there. In r²SCAN+rVV10 another proposed path, which the kept run didn't follow, has a saddle 0.3 eV lower. It's on the prepared surface, which can rebuild to a lower form. Its own record lists a doubt. Its saddle is very loose, or another motion's.", "r²SCAN+rVV10": -0.9, "HSE06-D3(BJ)": -1.14, "rev-vdW-DF2": -0.82, "RPBE": -0.12, "ωB97M-V": -0.89}, {"member": "SiHCl(CH₃)₂", "note": "F* + SiHCl(CH₃)₂ → H* + SiFCl(CH₃)₂. Si goes to a terminal F of the same Zr atom. In r²SCAN+rVV10 this path's own products lie 0.3 eV above the saddle. It's on the prepared surface, which can rebuild to a lower form. Its own record lists a doubt.", "r²SCAN+rVV10": 0.44, "HSE06-D3(BJ)": 0.35, "rev-vdW-DF2": 0.56, "RPBE": 1.47, "ωB97M-V": 0.48}], "agreement": {"margin": 0.03, "all methods but RPBE": {"on_each_member's_sign": {"agree": 2, "disagree": 0}, "on_each_pair's_order": {"agree": 1, "disagree": 0}}, "all methods": {"on_each_member's_sign": {"agree": 2, "disagree": 0}, "on_each_pair's_order": {"agree": 1, "disagree": 0}}, "HSE06-D3(BJ) against r²SCAN+rVV10": {"on_each_member's_sign": {"agree": 2, "disagree": 0}, "on_each_pair's_order": {"agree": 1, "disagree": 0}, "mean_difference": -0.165, "mean_absolute_difference_as_percent_of_the_mean_size": 24.6, "mean_absolute_difference_in_changes_between_members_as_percent_of_their_mean_size": 11.2}, "rev-vdW-DF2 against r²SCAN+rVV10": {"on_each_member's_sign": {"agree": 2, "disagree": 0}, "on_each_pair's_order": {"agree": 1, "disagree": 0}, "mean_difference": 0.1, "mean_absolute_difference_as_percent_of_the_mean_size": 14.9, "mean_absolute_difference_in_changes_between_members_as_percent_of_their_mean_size": 3.0}, "ωB97M-V against r²SCAN+rVV10": {"on_each_member's_sign": {"agree": 2, "disagree": 0}, "on_each_pair's_order": {"agree": 1, "disagree": 0}, "mean_difference": 0.025, "mean_absolute_difference_as_percent_of_the_mean_size": 3.7, "mean_absolute_difference_in_changes_between_members_as_percent_of_their_mean_size": 2.2}, "RPBE against r²SCAN+rVV10": {"on_each_member's_sign": {"agree": 2, "disagree": 0}, "on_each_pair's_order": {"agree": 1, "disagree": 0}, "mean_difference": 0.905, "mean_absolute_difference_as_percent_of_the_mean_size": 135.1, "mean_absolute_difference_in_changes_between_members_as_percent_of_their_mean_size": 18.7}}}, {"quantity": "the adsorption energy, in eV", "methods_and_checks": ["A model of a step in thermal atomic layer etching. Materials and reagents are varied systematically, so this pair needn't be a known or workable etch. A star marks what is bound to the surface. Each gas is the one written molecule, though some would condense or form dimers, as those of Al and Ga do strongly. Plane-wave PAW DFT on slabs in the DFT code, with no zero-point terms. A learned potential proposed the structures, r²SCAN+rVV10 converged them, and any other method is a single point on those. This sort missed our check against the temperatures at which chlorosilanes begin to exchange Cl for F on fluoride powders, which tests only an order. Over 14 cases, the path's highest point over the free reagent in r²SCAN+rVV10 put 16 of 22 like pairs (73%) in the measured order, where the mark was 75% and chance gives 50%. No other reagent or sort of surface was tested. Si(CH₃)₄, which doesn't react, lay above SiCl₄ on 5 of the 5 fluorides that have both values, where the mark was 5 of 6. No single step's measured barrier was found. RPBE has no dispersion term, so can put a state that dispersion binds, as it does a large adsorbed molecule, far too high. The methods' agreement is therefore also counted without it. A search with twice the effort and another seed led DFT to a highest saddle or a product over 0.1 eV lower in 8 of 28 repeated cases (by up to 1.19 eV), and to another sort of outcome in 3. On bare oxides alone, it found a lower one in 4 of 7. "], "members": [{"member": "AlH(CH₃)₂", "note": "F* + AlH(CH₃)₂ → H* + AlF(CH₃)₂. The gas is bound as an adduct, by its Al to the surface's F. It's on the prepared surface, which can rebuild to a lower form. Its own record lists a doubt.", "r²SCAN+rVV10": -1.73, "HSE06-D3(BJ)": -1.87, "rev-vdW-DF2": -1.48, "RPBE": -0.57, "ωB97M-V": -1.7}, {"member": "SiHCl(CH₃)₂", "note": "F* + SiHCl(CH₃)₂ → H* + SiFCl(CH₃)₂. It's on the prepared surface, which can rebuild to a lower form. Its own record lists a doubt.", "r²SCAN+rVV10": -0.63, "HSE06-D3(BJ)": -0.76, "rev-vdW-DF2": -0.5, "RPBE": 0.42, "ωB97M-V": -0.66}], "agreement": {"margin": 0.03, "all methods but RPBE": {"on_each_member's_sign": {"agree": 2, "disagree": 0}, "on_each_pair's_order": {"agree": 1, "disagree": 0}}, "all methods": {"on_each_member's_sign": {"agree": 1, "disagree": 1}, "on_each_pair's_order": {"agree": 1, "disagree": 0}}, "HSE06-D3(BJ) against r²SCAN+rVV10": {"on_each_member's_sign": {"agree": 2, "disagree": 0}, "on_each_pair's_order": {"agree": 1, "disagree": 0}, "mean_difference": -0.135, "mean_absolute_difference_as_percent_of_the_mean_size": 11.4, "mean_absolute_difference_in_changes_between_members_as_percent_of_their_mean_size": 0.9}, "rev-vdW-DF2 against r²SCAN+rVV10": {"on_each_member's_sign": {"agree": 2, "disagree": 0}, "on_each_pair's_order": {"agree": 1, "disagree": 0}, "mean_difference": 0.19, "mean_absolute_difference_as_percent_of_the_mean_size": 16.1, "mean_absolute_difference_in_changes_between_members_as_percent_of_their_mean_size": 10.9}, "ωB97M-V against r²SCAN+rVV10": {"on_each_member's_sign": {"agree": 2, "disagree": 0}, "on_each_pair's_order": {"agree": 1, "disagree": 0}, "mean_difference": 0.0, "mean_absolute_difference_as_percent_of_the_mean_size": 2.5, "mean_absolute_difference_in_changes_between_members_as_percent_of_their_mean_size": 5.5}, "RPBE against r²SCAN+rVV10": {"on_each_member's_sign": {"agree": 1, "disagree": 1}, "on_each_pair's_order": {"agree": 1, "disagree": 0}, "mean_difference": 1.1, "mean_absolute_difference_as_percent_of_the_mean_size": 93.6, "mean_absolute_difference_in_changes_between_members_as_percent_of_their_mean_size": 10.0}}}, {"quantity": "the reaction energy, in eV", "methods_and_checks": ["A model of a step in thermal atomic layer etching. Materials and reagents are varied systematically, so this pair needn't be a known or workable etch. A star marks what is bound to the surface. Each gas is the one written molecule, though some would condense or form dimers, as those of Al and Ga do strongly. Plane-wave PAW DFT on slabs in the DFT code, with no zero-point terms. A learned potential proposed the structures, r²SCAN+rVV10 converged them, and any other method is a single point on those. This sort missed our check against the temperatures at which chlorosilanes begin to exchange Cl for F on fluoride powders, which tests only an order. Over 14 cases, the path's highest point over the free reagent in r²SCAN+rVV10 put 16 of 22 like pairs (73%) in the measured order, where the mark was 75% and chance gives 50%. No other reagent or sort of surface was tested. Si(CH₃)₄, which doesn't react, lay above SiCl₄ on 5 of the 5 fluorides that have both values, where the mark was 5 of 6. No single step's measured barrier was found. RPBE has no dispersion term, so can put a state that dispersion binds, as it does a large adsorbed molecule, far too high. The methods' agreement is therefore also counted without it. A search with twice the effort and another seed led DFT to a highest saddle or a product over 0.1 eV lower in 8 of 28 repeated cases (by up to 1.19 eV), and to another sort of outcome in 3. On bare oxides alone, it found a lower one in 4 of 7. "], "members": [{"member": "AlH(CH₃)₂", "note": "F* + AlH(CH₃)₂ → H* + AlF(CH₃)₂. It's on the prepared surface, which can rebuild to a lower form. The surface after is in the lowest form that was found with the ligand on that atom, and not the path's own. Its own record lists a doubt.", "r²SCAN+rVV10": -0.02, "rev-vdW-DF2": -0.2, "RPBE": -0.51, "HSE06-D3(BJ)": -0.24, "ωB97M-V": -0.01}, {"member": "SiHCl(CH₃)₂", "note": "F* + SiHCl(CH₃)₂ → H* + SiFCl(CH₃)₂. It's on the prepared surface, which can rebuild to a lower form. The surface after is in the lowest form that was found with the ligand on that atom, and not the path's own. Its own record lists a doubt.", "r²SCAN+rVV10": 0.46, "rev-vdW-DF2": 0.32, "RPBE": 0.04, "HSE06-D3(BJ)": 0.26, "ωB97M-V": 0.47}], "agreement": {"margin": 0.03, "all methods but RPBE": {"on_each_member's_sign": {"agree": 1, "disagree": 0, "too_close_to_tell": 1}, "on_each_pair's_order": {"agree": 1, "disagree": 0}}, "all methods": {"on_each_member's_sign": {"agree": 1, "disagree": 0, "too_close_to_tell": 1}, "on_each_pair's_order": {"agree": 1, "disagree": 0}}, "rev-vdW-DF2 against r²SCAN+rVV10": {"on_each_member's_sign": {"agree": 1, "disagree": 0, "too_close_to_tell": 1}, "on_each_pair's_order": {"agree": 1, "disagree": 0}, "mean_difference": -0.16, "mean_absolute_difference_as_percent_of_the_mean_size": 66.7, "mean_absolute_difference_in_changes_between_members_as_percent_of_their_mean_size": 8.3}, "HSE06-D3(BJ) against r²SCAN+rVV10": {"on_each_member's_sign": {"agree": 1, "disagree": 0, "too_close_to_tell": 1}, "on_each_pair's_order": {"agree": 1, "disagree": 0}, "mean_difference": -0.21, "mean_absolute_difference_as_percent_of_the_mean_size": 87.5, "mean_absolute_difference_in_changes_between_members_as_percent_of_their_mean_size": 4.2}, "ωB97M-V against r²SCAN+rVV10": {"on_each_member's_sign": {"agree": 1, "disagree": 0, "too_close_to_tell": 1}, "on_each_pair's_order": {"agree": 1, "disagree": 0}, "mean_difference": 0.01, "mean_absolute_difference_as_percent_of_the_mean_size": 4.2, "mean_absolute_difference_in_changes_between_members_as_percent_of_their_mean_size": 0.0}, "RPBE against r²SCAN+rVV10": {"on_each_member's_sign": {"agree": 1, "disagree": 0, "too_close_to_tell": 1}, "on_each_pair's_order": {"agree": 1, "disagree": 0}, "mean_difference": -0.455, "mean_absolute_difference_as_percent_of_the_mean_size": 189.6, "mean_absolute_difference_in_changes_between_members_as_percent_of_their_mean_size": 14.6}}}]}